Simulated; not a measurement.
{"material": "amorphous SiO₂/largely crystalline HfO₂ with an oxide layer of 75% Lu and 25% Ga", "family": "dipole layers between amorphous silica and largely crystalline hafnia", "design": {"dopant": "Ga", "codopant": "Lu", "share": 75}, "added_cations_1e14_per_cm2": {"Ga": 1.81, "Lu": 5.44}, "method": "Learned potentials made this structure. NEP89 quenched the two films, and PET-MAD relaxed them, and then, with every mass set to 25 u, melted the middle of the stack at 5000 K, held it at 3200 K for 4.5 ps, cooled it to 1400 K in 9 ps and then to 100 K, and relaxed it. r²SCAN at 500 eV (PAW, Γ point, dipole correction) then relaxed it for up to 12 steps, towards 0.12 eV/Å. Atoms tagged 0 stayed where the potentials put them, and those tagged 2 moved as one body. The undoped stacks' and crystalline oxides' values were calculated beforehand in the DFT code, with the same PAW files. A threshold shift is the vacuum step of a blank, which is the same stack with a layer of HfO₂, less this stack's.", "check_against_measurements": "This method missed its check: for six elements, differences between mean shifts were 0.32 V off, where 0.25 was allowed and predicting no change gives 0.44. That supports a large change's direction, and not its size. The other quantities are unchecked. No measured shift was compared for Ga. No measured shift was compared for Lu.", "limits": "There is no silicon channel, gate metal or fixed charge, and the layer was put at the interface by hand. The potentials have no explicit long-range electrostatics. PET-MAD's energies favour large dipoles more than r²SCAN's do, so it probably exaggerates differences between layers. The slab's free faces can set its gap. The melt's height is fixed by an assumed volume for each oxide, which the added thickness mostly repeats.", "note": "This is one small glass. Its step scatters from glass to glass by 0.6 to 1.2 V, depending on the layer, so only the mean of many is a prediction. A state's shares are as the DFT code divides it among the atoms, and another division would give other shares.", "zero_of_the_shifts": "The blank only adds HfO₂ to HfO₂, which should shift nothing, yet its vacuum step lies 0.26 ± 0.05 V from that of the stack with no layer, for an unknown cause. So the zero of these shifts is unsure by about that much, and those from the blank were mostly more negative than the measured ones. This layer's mean shift is negative from the blank and positive from the stack with no layer, so the calculation doesn't show which way it moves a threshold.", "threshold_shift_of_all_cells_V": {"mean": -0.138, "standard_error": 0.07, "cells": 128, "mean_from_the_stack_with_no_layer": 0.127}, "r2SCAN": {"vacuum_step_hafnia_less_silica_eV": -1.278, "slab_gap_eV": 4.187, "highest_filled_state_shares": {"O": 0.95, "Si": 0.0, "Hf": 0.04, "Lu": 0.0, "Ga": 0.0}, "lowest_empty_state_shares": {"O": 0.57, "Si": 0.03, "Hf": 0.23, "Lu": 0.07, "Ga": 0.09}, "threshold_shift_V": -0.144, "largest_force_left_eV_per_angstrom": 0.115, "dopants": {"Ga": {"effective_coordination_number": 3.9, "oxygen_bond_angstrom": 1.857, "share_of_its_oxygens_on_Si": 0.14, "share_of_its_oxygens_on_Hf": 0.43}, "Lu": {"effective_coordination_number": 4.95, "oxygen_bond_angstrom": 2.187, "share_of_its_oxygens_on_Si": 0.42, "share_of_its_oxygens_on_Hf": 0.54}}, "Si_O_Si_bridges": 42, "oxygens_on_one_Si": 12, "O_O_bonds": 0}, "structure_from_the_learned_potentials": {"cell_angstrom": [10.5, 10.5, 29.0], "elements": "O O Si O O O O O O Si Si O Si Si Si O O O Si O O O Si O O O Si Si O O Si O O O Si O Si O O Si O O O O O Si O Si O Si Si O O Si Si Si O O O O O Si O O O O Si Si O O O O Hf Hf O Hf O O Hf O Hf O O Hf Hf O Hf O Hf O O O O O O Hf O O O O O Hf O Hf O O Hf Hf O O Hf O O O O O O O O O Hf O O O O Hf O O Hf Hf Hf O O Hf O Hf Hf O O O O O Hf O O Lu O O O O Lu O Lu Ga O O O O O Ga Lu O Lu Lu", "tags": "10000100011111010100010000011110100100011101110110011100100100010010101011121212111122212122221111112211112121212221212212112212111122222222112211111111111111111111", "positions_angstrom": [[5.134, 4.414, 10.218], [2.27, 1.735, 8.461], [4.449, 5.534, 6.263], [8.019, 7.15, 5.271], [8.524, 3.012, 6.495], [9.634, 6.917, 9.929], [5.318, 6.712, 5.522], [0.569, 9.319, 8.711], [6.514, 10.289, 7.761], [2.863, 0.767, 9.677], [1.026, 6.458, 12.77], [5.799, 8.953, 9.77], [0.464, 0.898, 11.702], [1.167, 1.78, 14.713], [6.81, 8.898, 8.578], [6.214, 2.308, 11.739], [5.598, 1.404, 5.898], [8.34, 9.092, 9.255], [6.651, 0.181, 6.163], [6.735, 7.722, 7.468], [9.37, 0.597, 7.914], [3.706, 3.242, 12.474], [8.494, 4.187, 7.608], [1.124, 5.967, 8.386], [9.398, 8.479, 6.962], [2.342, 7.92, 7.24], [1.857, 1.486, 6.873], [9.715, 3.457, 10.257], [4.11, 1.402, 10.517], [1.632, 4.951, 13.236], [7.31, 3.421, 12.171], [7.057, 4.287, 8.308], [1.633, 5.431, 17.926], [2.818, 5.676, 6.169], [5.484, 4.293, 8.653], [0.943, 1.59, 13.121], [4.62, 2.615, 6.396], [8.17, 0.663, 5.726], [8.886, 5.684, 7.192], [5.86, 8.369, 11.277], [2.678, 1.904, 15.236], [5.967, 6.768, 10.908], [1.88, 10.378, 6.641], [4.486, 8.807, 11.934], [10.176, 2.03, 10.826], [0.479, 6.083, 9.913], [4.791, 5.529, 7.858], [3.276, 4.609, 13.202], [7.222, 8.698, 12.051], [1.972, 9.331, 7.874], [1.638, 6.504, 6.92], [4.597, 0.996, 13.244], [10.11, 10.075, 11.933], [5.362, 5.427, 11.466], [9.27, 1.555, 6.591], [6.573, 7.714, 5.849], [1.347, 6.782, 11.208], [0.367, 1.914, 6.314], [4.869, 4.063, 5.663], [8.228, 3.066, 13.424], [4.868, 2.918, 7.997], [9.285, 6.987, 6.309], [3.149, 9.836, 8.866], [6.367, 4.728, 12.545], [9.59, 3.572, 8.636], [6.321, 9.27, 5.376], [4.639, 1.956, 11.958], [9.541, 9.507, 8.218], [1.78, 0.522, 10.842], [3.066, 2.214, 6.076], [0.334, 4.587, 10.572], [0.346, 6.641, 5.918], [4.728, 10.302, 19.209], [6.842, 1.927, 17.261], [8.443, 8.524, 15.066], [3.134, 0.634, 22.192], [5.782, 2.708, 15.765], [8.384, 9.726, 21.713], [4.838, 4.239, 19.577], [6.633, 7.32, 23.727], [9.126, 10.201, 16.055], [8.048, 0.201, 17.716], [6.475, 3.096, 18.995], [4.565, 1.031, 15.194], [10.134, 5.881, 22.203], [3.13, 4.507, 23.677], [8.388, 3.217, 23.3], [7.942, 5.302, 15.055], [4.886, 8.468, 23.298], [8.455, 8.217, 19.118], [1.386, 6.998, 21.911], [4.883, 1.752, 21.907], [4.885, 7.0, 21.909], [3.132, 9.758, 23.66], [8.377, 5.792, 18.137], [3.218, 6.914, 18.471], [0.338, 3.134, 15.224], [1.806, 7.34, 13.896], [4.772, 5.537, 17.933], [10.225, 5.692, 20.042], [10.133, 7.32, 23.726], [3.134, 5.881, 22.204], [0.52, 0.365, 15.408], [1.435, 9.877, 19.546], [6.556, 0.268, 20.011], [8.375, 1.464, 15.575], [6.633, 5.884, 22.2], [1.861, 9.334, 16.287], [10.138, 2.067, 23.72], [4.711, 8.327, 18.872], [8.384, 8.471, 23.298], [3.124, 3.259, 19.431], [8.389, 4.476, 21.72], [1.388, 1.751, 21.901], [1.38, 9.723, 21.713], [5.075, 0.875, 17.621], [6.636, 9.763, 23.67], [3.209, 5.758, 20.104], [4.89, 9.724, 21.714], [10.139, 4.51, 23.678], [8.836, 3.403, 15.274], [3.134, 2.064, 23.727], [6.58, 5.507, 20.106], [2.631, 7.449, 16.535], [4.88, 4.474, 21.721], [4.884, 3.217, 23.302], [10.203, 0.295, 19.991], [6.635, 4.51, 23.672], [1.343, 4.244, 19.609], [8.394, 10.054, 19.592], [8.437, 4.248, 19.303], [10.193, 3.222, 19.314], [8.383, 7.0, 21.909], [10.136, 0.632, 22.194], [6.634, 2.07, 23.723], [1.384, 8.467, 23.298], [6.634, 0.634, 22.195], [3.137, 7.318, 23.729], [10.134, 9.761, 23.668], [8.386, 1.751, 21.907], [10.469, 9.194, 17.301], [2.597, 10.111, 17.865], [1.387, 3.216, 23.299], [1.384, 4.472, 21.718], [3.07, 0.402, 20.131], [5.794, 5.49, 15.592], [5.503, 7.237, 14.329], [8.265, 3.794, 10.914], [3.712, 4.908, 14.75], [10.375, 6.443, 16.042], [10.167, 6.966, 18.238], [1.556, 7.951, 19.22], [3.762, 8.175, 13.67], [6.503, 8.479, 15.269], [3.974, 5.78, 12.28], [6.119, 10.215, 15.412], [6.469, 7.26, 16.64], [8.305, 3.368, 17.276], [3.342, 9.765, 15.048], [9.078, 6.746, 14.803], [1.766, 5.591, 15.728], [9.911, 6.738, 13.061], [9.14, 8.318, 11.449], [6.688, 7.056, 18.666]]}, "structure_after_r2SCAN": {"cell_angstrom": [10.5, 10.5, 29.0], "elements": "O O Si O O O O O O Si Si O Si Si Si O O O Si O O O Si O O O Si Si O O Si O O O Si O Si O O Si O O O O O Si O Si O Si Si O O Si Si Si O O O O O Si O O O O Si Si O O O O Hf Hf O Hf O O Hf O Hf O O Hf Hf O Hf O Hf O O O O O O Hf O O O O O Hf O Hf O O Hf Hf O O Hf O O O O O O O O O Hf O O O O Hf O O Hf Hf Hf O O Hf O Hf Hf O O O O O Hf O O Lu O O O O Lu O Lu Ga O O O O O Ga Lu O Lu Lu", "tags": "10000100011111010100010000011110100100011101110110011100100100010010101011121212111122212122221111112211112121212221212212112212111122222222112211111111111111111111", "positions_angstrom": [[5.174, 4.381, 10.218], [2.27, 1.735, 8.461], [4.449, 5.534, 6.263], [8.019, 7.15, 5.271], [8.524, 3.012, 6.495], [9.601, 6.81, 9.897], [5.318, 6.712, 5.522], [0.569, 9.319, 8.711], [6.514, 10.289, 7.761], [2.865, 0.748, 9.638], [0.938, 6.34, 12.741], [5.779, 8.806, 9.745], [0.447, 0.79, 11.628], [1.185, 1.274, 14.679], [6.81, 8.898, 8.578], [6.202, 2.145, 11.638], [5.598, 1.404, 5.898], [8.338, 9.08, 9.254], [6.651, 0.181, 6.163], [6.735, 7.722, 7.468], [9.37, 0.597, 7.914], [3.609, 3.028, 12.222], [8.494, 4.187, 7.608], [1.124, 5.967, 8.386], [9.398, 8.479, 6.962], [2.342, 7.92, 7.24], [1.857, 1.486, 6.873], [9.713, 3.399, 10.248], [4.194, 1.266, 10.374], [1.622, 4.844, 13.154], [7.315, 3.206, 12.112], [7.057, 4.287, 8.308], [1.52, 4.614, 17.711], [2.818, 5.676, 6.169], [5.484, 4.293, 8.653], [0.919, 1.348, 13.094], [4.62, 2.615, 6.396], [8.17, 0.663, 5.726], [8.886, 5.684, 7.192], [5.88, 8.311, 11.279], [2.686, 1.468, 15.198], [6.075, 6.682, 11.065], [1.88, 10.378, 6.641], [4.474, 8.702, 11.894], [10.162, 1.964, 10.809], [0.468, 6.015, 9.9], [4.791, 5.529, 7.858], [3.222, 4.351, 13.018], [7.214, 8.745, 12.033], [1.972, 9.331, 7.874], [1.638, 6.504, 6.92], [4.54, 0.782, 13.093], [10.117, 9.942, 11.785], [5.438, 5.313, 11.504], [9.27, 1.555, 6.591], [6.573, 7.714, 5.849], [1.331, 6.708, 11.197], [0.367, 1.914, 6.314], [4.869, 4.063, 5.663], [8.254, 2.678, 13.278], [4.868, 2.918, 7.997], [9.285, 6.987, 6.309], [3.149, 9.836, 8.866], [6.352, 4.494, 12.58], [9.59, 3.572, 8.636], [6.321, 9.27, 5.376], [4.638, 1.766, 11.841], [9.541, 9.507, 8.218], [1.804, 0.525, 10.812], [3.066, 2.214, 6.076], [0.348, 4.516, 10.565], [0.346, 6.641, 5.918], [4.577, 9.476, 18.845], [6.79, 1.149, 16.986], [8.456, 7.964, 14.939], [3.044, -0.281, 21.868], [5.789, 2.112, 15.564], [8.293, 8.811, 21.389], [4.762, 3.41, 19.23], [6.542, 6.406, 23.402], [9.234, 9.629, 15.837], [8.133, -0.448, 17.456], [6.406, 2.258, 18.744], [4.523, 0.522, 15.025], [10.043, 4.967, 21.879], [3.039, 3.593, 23.353], [8.297, 2.302, 22.975], [7.888, 4.748, 14.946], [4.795, 7.554, 22.973], [8.444, 7.454, 18.77], [1.295, 6.083, 21.587], [4.792, 0.838, 21.582], [4.794, 6.085, 21.584], [3.041, 8.843, 23.336], [8.305, 5.018, 17.867], [3.184, 6.153, 18.207], [0.362, 2.636, 15.247], [1.604, 7.384, 13.796], [4.749, 4.779, 17.608], [10.112, 4.812, 19.742], [10.042, 6.405, 23.402], [3.044, 4.966, 21.879], [0.624, -0.203, 15.239], [1.337, 9.006, 19.148], [6.443, -0.615, 19.672], [8.511, 0.863, 15.277], [6.542, 4.969, 21.876], [1.882, 8.449, 15.893], [10.047, 1.153, 23.396], [4.686, 7.472, 18.656], [8.294, 7.557, 22.974], [3.056, 2.416, 19.04], [8.298, 3.561, 21.396], [1.298, 0.837, 21.577], [1.289, 8.809, 21.389], [4.969, 0.191, 17.356], [6.546, 8.849, 23.345], [3.159, 4.892, 19.781], [4.799, 8.81, 21.39], [10.048, 3.595, 23.353], [8.824, 2.848, 15.163], [3.043, 1.149, 23.402], [6.502, 4.658, 19.8], [2.615, 6.58, 16.265], [4.789, 3.559, 21.396], [4.793, 2.302, 22.977], [10.133, -0.55, 19.7], [6.544, 3.596, 23.347], [1.278, 3.354, 19.31], [8.314, 9.266, 19.299], [8.376, 3.449, 19.038], [10.123, 2.365, 19.0], [8.292, 6.086, 21.585], [10.045, -0.282, 21.869], [6.543, 1.156, 23.398], [1.294, 7.553, 22.973], [6.543, -0.28, 21.87], [3.046, 6.403, 23.405], [10.043, 8.847, 23.344], [8.295, 0.837, 21.582], [10.588, 8.53, 17.079], [2.707, 9.052, 17.573], [1.296, 2.302, 22.975], [1.294, 3.558, 21.394], [2.943, -0.453, 19.802], [5.74, 4.995, 15.377], [5.531, 6.823, 14.116], [8.256, 3.73, 10.898], [3.683, 4.416, 14.565], [10.383, 5.698, 15.775], [10.123, 6.149, 17.988], [1.48, 7.071, 18.992], [3.759, 7.666, 13.416], [6.502, 8.03, 15.128], [3.958, 5.594, 12.216], [6.206, 9.794, 15.26], [6.418, 6.749, 16.45], [8.23, 2.625, 17.074], [3.424, 9.202, 14.886], [9.014, 6.174, 14.663], [1.684, 4.588, 15.625], [9.811, 6.422, 12.943], [9.099, 8.203, 11.412], [6.649, 6.291, 18.444]]}, "run_times": ["melt and quench of 2 cells with the learned potential PET-MAD, 64 runs (164 atoms): 2,304 to 6,166 s each on 4 vCPUs (AMD EPYC, Intel Xeon).", "r²SCAN relaxation, 128 runs (164 atoms): 111 to 1,505 s each on 16 vCPUs (AMD EPYC, Intel Xeon).", "HSE06 single point, 4 runs (164 atoms): 470 to 1,416 s each on 16 vCPUs (AMD EPYC, Intel Xeon)."]}